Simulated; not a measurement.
{"formula": "YAuSi", "space_group": "P6_3/mmc", "property": "relaxed structure and formation energy", "method": {"name": "r²SCAN", "program": "our DFT code", "known_error": "On alloys and other crystals with few anions or none in our tests, it missed measured formation enthalpies by 0.05 eV per atom and volumes by 1.5% on average. Its competing phases and elements may have used any of our builds. Put on one zero, their energies agreed within 0.13 meV per atom in nine of ten, but about one magnetic run in fifty ended in another state."}, "notes": ["A learned potential took the relaxation's first steps, and DFT finished it. No distortion of lower symmetry was looked for, except any that an order of spins or orbitals brings, so the crystal may be unstable against one.", "The values with spin–orbit coupling rest on a further run, with no atom moved. All the others leave it out. In our tests on six compounds, our DFT code and VASP differed by 0.01 eV per atom on average in the coupling's effect on the formation energy.", "The hull is built from a list of measured and predicted phases of these elements, in the same method. Most of those were relaxed by a learned potential and then loosely by DFT, which in a few left the potential's cell as it was.", "In our tests the cohesive energies of 22 transition metals missed by 0.4 eV per atom on average, and a compound carries its elements' errors in proportion.", "The states at the Fermi level are averaged over about 0.1 eV.", "The formation energy is relative to hcp Y (ferromagnetic in r²SCAN, unlike the real metal; the moments lower that metal by about 40 meV per Y atom), fcc Au and diamond Si."], "structure": {"cell": {"a": 4.248, "c": 7.941}, "sites": [["Y", "2a", 0, 0, 0], ["Au", "2c", "1/3", "2/3", 0.25], ["Si", "2d", "1/3", "2/3", 0.75]], "relaxed_in": "r²SCAN", "before_relaxation": {"source": "a calculated one from the Open Quantum Materials Database", "space_group": "P6_3/mmc", "cell": {"a": 4.288, "c": 7.87}, "sites": [["Y", "2a", 0, 0, 0], ["Au", "2c", "1/3", "2/3", 0.25], ["Si", "2d", "1/3", "2/3", 0.75]]}}, "values": {"formation_energy_eV_per_atom": -0.918, "energy_above_hull_meV_per_atom": 0, "cohesive_energy_eV_per_atom": 4.99, "band_gap_eV": 0.0, "states_at_fermi_level_per_eV_per_atom": 0.44, "unenhanced_sommerfeld_coefficient_mJ_per_K2_per_mol_of_atoms": 1.03, "density_g_per_cm3": 8.4, "volume_Å3_per_atom": 20.69, "magnetic_order": "none", "formation_energy_with_spin_orbit_eV_per_atom": -0.951, "band_gap_with_spin_orbit_eV": 0.0, "states_at_fermi_level_with_spin_orbit_per_eV_per_atom": 0.44, "dimensions_of_bonding": 3, "is_polar": false, "nearest_neighbours_Å": {"Au–Si": 2.45, "Y–Au": 3.16}, "neighbours": {"Y": "6 Au at 3.16 Å and 6 Si at 3.16 Å", "Au": "3 Si at 2.45 Å and 6 Y at 3.16 Å", "Si": "3 Au at 2.45 Å and 6 Y at 3.16 Å"}, "shortest_distances_of_other_pairs_Å": {"Y–Y": 3.97}, "lowest_mixture_of_other_formulas": [{"formula": "Y3Au2Si4", "space_group": "C2/m", "share_of_atoms": 0.75, "formation_energy_eV_per_atom": -0.88, "structure_is_from": "OQMD"}, {"formula": "YAu2", "space_group": "I4/mmm", "share_of_atoms": 0.25, "formation_energy_eV_per_atom": -0.919, "structure_is_from": "the Materials Project"}], "energy_above_that_mixture_meV_per_atom": -29}, "measured": ["Measured at an unlisted temperature, in space group P6_3mc: a = 4.288 Å and c = 7.546 Å (Fornasini et al., Journal of Alloys and Compounds, 1992; COD 1510299). The relaxed volume is 3.3% larger. The relaxed crystal is more symmetric than the measured one: its cell's shape differs by strains of up to 4.0%, and its atoms are displaced by up to 0.17 Å.", "Measured on YSiAu (P63mc): volume 20.03 Å³/atom (diffraction)."], "notes_on_the_results": {"notes": ["Another structure of this formula, a measured one (COD 1510299) in space group P6_3mc, is level with the crystal, and has nearly the same volume.", "The relaxed crystal is itself among the listed phases, one built by analogy with a form of YCuSi.", "No lower state came from starting with parallel spins."]}, "run_times": {"relaxation_and_ground_state": ["The learned potential PET-MAD, first guess at the structure, which DFT may not use (6 atoms): 11 s on 4 vCPUs (AMD EPYC).", "Our DFT code, r²SCAN single point, 5 runs (6 atoms): from 6 s (81 k-points, spin-polarised) to 10 s (405 k-points, spin-polarised, light settings) on 4 vCPUs (AMD EPYC), summing to 40 s.", "Our DFT code, r²SCAN relaxation (6 atoms, 405 k-points, 4 steps): 8 s on 4 vCPUs (AMD EPYC).", "Our DFT code, r²SCAN single point with band energies (6 atoms, 405 k-points, bands at 168 k-points): 12 s on 4 vCPUs (AMD EPYC).", "Our DFT code, r²SCAN single point with density of states (6 atoms, 196 k-points, 1,568-point k-mesh for the density of states): 10 s on 4 vCPUs (AMD EPYC).", "Our DFT code, r²SCAN+SOC single point with density of states (6 atoms, 196 k-points, 1,568-point k-mesh for the density of states): 12 s on 16 vCPUs (AMD EPYC).", "Together these used 8.6 vCPU-minutes."]}}